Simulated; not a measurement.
{"formula": "Sc6PdPt5", "space_group": "Cmmm", "property": "optical response and colour of a metal", "method": {"name": "r²SCAN", "program": "dft", "known_error": "In our tests on 21 metals, its reflectance near 633 nm missed the measured one by 4 percentage points in the median, but by 19 to 28 in copper, TiN and AuAl₂, and in an earlier test by 38 in VN."}, "notes": ["The spectrum is that of independent particles, without local fields or spin–orbit coupling. The free electrons' damping isn't calculated, but taken as 0.1 eV. The transitions between bands are smeared by 0.1 eV, and their lifetimes, which would smooth peaks and dips, are left out.", "A reflectance is a flat surface's at normal incidence, and the colour is that of its mirror reflection in daylight. They and ε are means over polarisations. The film is free-standing and has that mean ε, and the sunlight is AM1.5G. The sphere is far smaller than the wavelength, and a value for a range is a mean over photon energy. The dip is the lowest clear local minimum from 390 to 750 nm, and its place is only rough.", "The lowest plasmon is taken as the first energy at which ε₁ rises through zero with an ε₂ under 2, or under 5 if that zero is sharp. The strongest peak of energy loss can lie far higher."], "structure": {"cell": {"a": 4.643, "b": 13.952, "c": 6.57}, "sites": [["Sc", "4k", 0, 0, 0.2522], ["Sc", "8n", 0, 0.3327, 0.2499], ["Pd", "2b", 0.5, 0, 0], ["Pt", "2c", 0.5, 0, 0.5], ["Pt", "4i", 0, 0.1621, 0], ["Pt", "4j", 0, 0.1696, 0.5]], "relaxed_in": "r²SCAN", "starting_structure": "a calculated one from the Alexandria database"}, "values": {"unscreened_plasma_energy_of_free_electrons_eV": 6.33, "least_unscreened_plasma_energy_over_polarisations_eV": 6.23, "polarisation_of_plasmon_and_onset": "none, as they are those of the mean ε", "lowest_plasmon_eV": 2.64, "interband_onset_eV": null, "width_of_clear_window_above_plasmon_eV": 0.0, "reflectance_percent": {"450 nm": 16, "550 nm": 54, "633 nm": 59, "650 nm": 62}, "permittivity_at_633_nm": {"ε1": -5.8, "ε2": 7.1}, "dip_in_reflectance": {"wavelength_nm": 440, "reflectance_percent": 15}, "interband_ε2": {"0.5 eV": 31, "0.75 eV": 10, "1 eV": 11, "1.25 eV": 10, "1.5 eV": 7.4, "2 eV": 6.7, "3 eV": 2.9, "5 eV": 20}, "plasmonic_quality_−ε1/ε2_at_633_nm": 0.82, "colour_CIELAB": {"L*": 78, "a*": -7, "b*": 42, "C*": 42}, "sunlight_absorbed_by_an_opaque_piece_percent": 35, "daylight_through_a_10_nm_film_percent": 55, "width_of_hyperbolic_range_eV": 0.0, "absorption_of_a_small_sphere_in_water_um2_per_um3": {"400 to 700 nm": 33, "700 to 1350 nm": 5.3}, "mean_interband_ε2_from_800_to_2500_nm": 12}, "ground_state": {"method": "r²SCAN", "program": "dft", "energy_above_hull_meV_per_atom": 8, "magnetic_order": "none"}, "notes_on_the_results": {"notes": ["The free electrons' plasma energy is 6.33 eV (6.4 along a, 6.2 along b and 6.3 along c). With the transitions between bands, the lowest plasmon lies at 2.64 eV, where the mean ε₁ rises through zero and ε₂, with the free electrons' part, is 3.1. With such a loss a zero counts only if its width is under a fifth of its energy, and this one's width is 0.50 eV. By axis, the lowest plasmons are: 2.63 eV along a, 2.65 eV along b and 2.64 eV along c.", "Up to 8 eV, the mean ε₂ of the transitions between bands has a local peak of 21 at 4.9 eV. It is already over 1 at 0.3 eV, the lowest energy that is looked at, so no onset is given. It is over 1 at the plasmon, so no clear window, in which it would stay under 1, opens there.", "Between 0.5 and 5 eV, a small sphere of it in water absorbs with its most prominent peak at 2.47 eV, where its cross-section for each volume is 59 μm² per μm³ and ε is −2.1 + 3.9i. The sphere's plasmon needs ε₁ near −3.5 and a small ε₂."]}, "run_times": {"this_property": ["r²SCAN single point with independent-particle optics (12 atoms, 320 k-points, 80-point k-mesh for the optics, 213 bands, k·p interpolation between the k-points): 2.9 min on 4 vCPUs (AMD EPYC)."]}}